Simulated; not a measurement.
{"material": "amorphous SiO₂/largely crystalline HfO₂ with an oxide layer of 75% Ta and 25% Mo", "family": "dipole layers between amorphous silica and largely crystalline hafnia", "design": {"dopant": "Mo", "codopant": "Ta", "share": 75}, "added_cations_1e14_per_cm2": {"Mo": 1.81, "Ta": 5.44}, "method": "Learned potentials made this structure. NEP89 quenched the two films, and PET-MAD relaxed them, and then, with every mass set to 25 u, melted the middle of the stack at 5000 K, held it at 3200 K for 4.5 ps, cooled it to 1400 K in 9 ps and then to 100 K, and relaxed it. r²SCAN at 500 eV (PAW, Γ point, dipole correction) then relaxed it for up to 12 steps, towards 0.12 eV/Å. Atoms tagged 0 stayed where the potentials put them, and those tagged 2 moved as one body. The undoped stacks' and crystalline oxides' values were calculated beforehand in the DFT code, with the same PAW files. A threshold shift is the vacuum step of a blank, which is the same stack with a layer of HfO₂, less this stack's.", "check_against_measurements": "This method missed its check: for six elements, differences between mean shifts were 0.32 V off, where 0.25 was allowed and predicting no change gives 0.44. That supports a large change's direction, and not its size. The other quantities are unchecked. No measured shift was compared for Mo.", "limits": "There is no silicon channel, gate metal or fixed charge, and the layer was put at the interface by hand. The potentials have no explicit long-range electrostatics. PET-MAD's energies favour large dipoles more than r²SCAN's do, so it probably exaggerates differences between layers. The slab's free faces can set its gap. The melt's height is fixed by an assumed volume for each oxide, which the added thickness mostly repeats.", "note": "This is one small glass. Its step scatters from glass to glass by 0.6 to 1.2 V, depending on the layer, so only the mean of many is a prediction. A state's shares are as the DFT code divides it among the atoms, and another division would give other shares.", "zero_of_the_shifts": "The blank only adds HfO₂ to HfO₂, which should shift nothing, yet its vacuum step lies 0.26 ± 0.05 V from that of the stack with no layer, for an unknown cause. So the zero of these shifts is unsure by about that much, and those from the blank were mostly more negative than the measured ones.", "threshold_shift_of_all_cells_V": {"mean": -0.332, "standard_error": 0.071, "cells": 123, "mean_from_the_stack_with_no_layer": -0.061}, "r2SCAN": {"vacuum_step_hafnia_less_silica_eV": -0.577, "slab_gap_eV": 2.017, "highest_filled_state_shares": {"Si": 0.0, "O": 0.95, "Hf": 0.05, "Ta": 0.0, "Mo": 0.0}, "lowest_empty_state_shares": {"Si": 0.01, "O": 0.36, "Hf": 0.0, "Ta": 0.07, "Mo": 0.56}, "threshold_shift_V": -0.689, "largest_force_left_eV_per_angstrom": 0.117, "dopants": {"Mo": {"effective_coordination_number": 4.53, "oxygen_bond_angstrom": 1.82, "share_of_its_oxygens_on_Si": 0.1, "share_of_its_oxygens_on_Hf": 0.3}, "Ta": {"effective_coordination_number": 4.82, "oxygen_bond_angstrom": 1.922, "share_of_its_oxygens_on_Si": 0.14, "share_of_its_oxygens_on_Hf": 0.66}}, "Si_O_Si_bridges": 45, "oxygens_on_one_Si": 6, "O_O_bonds": 0}, "structure_from_the_learned_potentials": {"cell_angstrom": [10.5, 10.5, 30.0], "elements": "Si O Si O O O O O O Si O O Si O O O Si O O O Si O O O Si O O O O O Si O Si Si Si Si Si Si O O O O O Si Si O O O Si O O Si O Si Si O O Si O Si O O O O Si O O O O O Si O O O O Hf O O O O Hf O O Hf O Hf Hf O O O O O Hf O Hf O Hf O Hf Hf Hf O Hf O Hf O Hf O Hf O O Hf O O Hf O Hf O O O O O O Hf Hf Hf Hf O O O O Hf O O O O O O O O O Hf O O O O O Ta O O O O Mo O Mo O O O O O Ta O Ta O O O O Ta O Ta O O Ta", "tags": "11010110011110111000000011111010111100011100100100101001100110111001000112222112122212121111211211121212221122211211221112111221122222221111221211111111111111111111111111111", "positions_angstrom": [[10.017, 4.838, 14.236], [9.056, 3.847, 13.368], [9.562, 9.841, 6.479], [9.578, 8.947, 12.75], [8.583, 8.67, 5.871], [5.684, 1.735, 15.48], [2.501, 4.41, 11.742], [3.155, 3.699, 8.034], [9.185, 4.072, 5.774], [3.354, 5.712, 11.407], [1.844, 0.281, 9.888], [1.52, 2.042, 12.166], [7.306, 8.542, 9.692], [2.905, 9.26, 7.767], [3.32, 8.664, 10.194], [6.202, 2.235, 10.329], [3.064, 9.953, 9.238], [1.441, 1.63, 7.47], [7.373, 2.01, 5.954], [2.531, 6.176, 7.484], [7.741, 3.559, 6.405], [5.068, 5.57, 7.764], [2.299, 7.861, 5.544], [6.284, 1.317, 8.225], [1.031, 1.415, 10.72], [1.116, 2.724, 9.721], [8.802, 8.829, 10.213], [4.889, 5.756, 11.904], [4.235, 0.533, 9.455], [8.574, 0.166, 7.496], [5.791, 0.82, 9.637], [7.752, 3.458, 8.061], [2.252, 8.399, 11.37], [7.172, 3.424, 9.634], [6.293, 5.902, 11.094], [7.888, 3.934, 12.3], [7.122, 0.737, 6.969], [2.515, 6.272, 5.867], [0.587, 4.054, 7.49], [2.703, 8.646, 14.914], [6.343, 4.802, 9.892], [3.417, 5.744, 9.811], [2.121, 0.061, 5.566], [1.067, 1.28, 5.901], [9.475, 7.914, 13.994], [4.037, 5.784, 5.39], [10.129, 0.573, 5.567], [0.744, 8.486, 10.844], [3.575, 5.255, 8.318], [0.416, 9.106, 6.991], [9.886, 6.376, 13.646], [7.108, 8.424, 6.57], [7.917, 8.075, 14.515], [5.492, 5.781, 6.204], [1.964, 9.177, 6.441], [6.507, 9.926, 10.013], [5.87, 9.587, 16.346], [1.657, 3.068, 8.206], [7.347, 8.009, 8.13], [2.026, 3.414, 12.915], [6.56, 7.384, 10.539], [6.373, 9.893, 6.411], [2.571, 6.978, 12.037], [0.974, 4.163, 13.887], [9.936, 9.372, 11.224], [0.985, 2.749, 5.192], [1.237, 5.369, 5.318], [8.341, 3.441, 10.797], [6.233, 7.219, 5.938], [6.572, 4.59, 5.878], [0.334, 4.105, 5.889], [6.27, 10.348, 18.803], [7.829, 6.791, 21.107], [2.375, 8.166, 22.988], [0.612, 3.233, 24.803], [4.124, 7.053, 23.274], [5.869, 5.646, 22.789], [8.874, 6.301, 18.83], [8.836, 3.862, 19.653], [7.628, 0.426, 24.74], [6.085, 0.689, 20.638], [4.12, 3.237, 24.801], [0.618, 0.424, 24.745], [4.117, 1.802, 23.276], [5.467, 4.319, 15.111], [0.624, 7.05, 23.281], [9.472, 5.586, 20.651], [7.615, 3.236, 24.799], [9.545, 0.94, 18.966], [0.152, 3.823, 17.871], [1.707, 6.054, 18.902], [0.627, 4.228, 20.812], [9.366, 4.386, 24.376], [7.418, 9.508, 20.882], [7.635, 7.909, 19.443], [2.362, 0.389, 22.791], [9.306, 10.45, 20.787], [4.056, 0.635, 17.536], [8.62, 4.574, 17.561], [2.365, 4.385, 24.376], [1.862, 8.016, 19.651], [5.867, 2.917, 22.981], [1.891, 4.698, 17.409], [4.116, 5.677, 24.742], [0.613, 1.799, 23.274], [4.13, 8.485, 24.803], [6.602, 1.256, 17.198], [0.591, 6.851, 21.067], [5.868, 4.387, 24.37], [7.623, 8.486, 24.8], [5.874, 8.169, 22.979], [4.634, 9.218, 18.076], [0.504, 1.532, 21.171], [9.366, 5.646, 22.795], [2.443, 5.24, 20.694], [4.524, 4.614, 20.757], [9.376, 9.638, 24.372], [9.377, 8.167, 22.987], [4.045, 4.982, 17.426], [7.355, 6.016, 16.407], [1.678, 6.139, 16.028], [0.628, 8.482, 24.808], [6.272, 4.837, 18.234], [0.01, 2.747, 19.565], [2.34, 0.545, 20.614], [7.619, 1.802, 23.27], [5.876, 9.635, 24.371], [3.016, 0.633, 15.126], [0.912, 9.568, 20.623], [5.871, 0.393, 22.789], [7.614, 5.678, 24.748], [7.623, 7.052, 23.275], [4.12, 0.426, 24.744], [2.365, 2.914, 22.991], [9.372, 0.392, 22.784], [2.36, 5.641, 22.793], [2.412, 2.961, 16.47], [0.572, 8.465, 17.816], [5.995, 7.691, 18.233], [4.152, 1.398, 21.144], [0.618, 5.674, 24.753], [2.375, 9.635, 24.376], [7.782, 1.545, 21.131], [9.366, 2.92, 22.982], [5.7, 2.27, 19.091], [10.43, 8.394, 15.219], [10.195, 0.496, 11.079], [1.554, 7.956, 16.216], [2.452, 9.609, 12.467], [5.146, 7.007, 15.744], [3.285, 7.059, 20.733], [4.61, 0.934, 13.014], [3.629, 9.936, 13.842], [2.831, 3.76, 19.139], [5.564, 5.425, 16.432], [9.624, 4.816, 15.781], [2.993, 8.169, 17.592], [0.694, 0.265, 16.684], [3.426, 9.552, 19.754], [1.76, 1.425, 18.841], [5.142, 2.488, 13.906], [7.433, 5.491, 12.165], [9.671, 9.99, 17.61], [8.34, 8.426, 17.254], [3.392, 3.2, 13.775], [9.287, 9.042, 19.347], [6.606, 3.083, 12.885], [2.372, 1.206, 16.932], [8.326, 0.362, 16.655], [6.934, 8.062, 16.111], [7.643, 2.923, 17.153], [5.008, 8.975, 13.77], [4.794, 3.914, 19.12]]}, "structure_after_r2SCAN": {"cell_angstrom": [10.5, 10.5, 30.0], "elements": "Si O Si O O O O O O Si O O Si O O O Si O O O Si O O O Si O O O O O Si O Si Si Si Si Si Si O O O O O Si Si O O O Si O O Si O Si Si O O Si O Si O O O O Si O O O O O Si O O O O Hf O O O O Hf O O Hf O Hf Hf O O O O O Hf O Hf O Hf O Hf Hf Hf O Hf O Hf O Hf O Hf O O Hf O O Hf O Hf O O O O O O Hf Hf Hf Hf O O O O Hf O O O O O O O O O Hf O O O O O Ta O O O O Mo O Mo O O O O O Ta O Ta O O O O Ta O Ta O O Ta", "tags": "11010110011110111000000011111010111100011100100100101001100110111001000112222112122212121111211211121212221122211211221112111221122222221111221211111111111111111111111111111", "positions_angstrom": [[10.378, 4.617, 14.176], [9.376, 3.714, 13.256], [9.562, 9.841, 6.479], [9.861, 8.752, 12.731], [8.583, 8.67, 5.871], [6.191, 1.428, 15.448], [2.834, 4.256, 11.778], [3.155, 3.699, 8.034], [9.185, 4.072, 5.774], [3.533, 5.629, 11.42], [1.95, 0.238, 9.84], [1.808, 1.895, 12.117], [7.454, 8.523, 9.701], [2.905, 9.26, 7.767], [3.465, 8.578, 10.145], [6.286, 2.22, 10.338], [3.17, 9.893, 9.238], [1.441, 1.63, 7.47], [7.373, 2.01, 5.954], [2.531, 6.176, 7.484], [7.741, 3.559, 6.405], [5.068, 5.57, 7.764], [2.299, 7.861, 5.544], [6.284, 1.317, 8.225], [1.17, 1.35, 10.714], [1.164, 2.683, 9.732], [8.974, 8.801, 10.18], [5.062, 5.793, 11.895], [4.353, 0.442, 9.515], [8.574, 0.166, 7.496], [5.9, 0.79, 9.665], [7.752, 3.458, 8.061], [2.432, 8.298, 11.351], [7.257, 3.407, 9.646], [6.493, 5.873, 11.144], [8.126, 3.819, 12.283], [7.122, 0.737, 6.969], [2.515, 6.272, 5.867], [0.587, 4.054, 7.49], [3.193, 8.407, 14.898], [6.48, 4.806, 9.916], [3.474, 5.696, 9.824], [2.121, 0.061, 5.566], [1.067, 1.28, 5.901], [9.894, 7.679, 13.952], [4.037, 5.784, 5.39], [10.129, 0.573, 5.567], [0.941, 8.431, 10.784], [3.575, 5.255, 8.318], [0.416, 9.106, 6.991], [10.296, 6.151, 13.567], [7.108, 8.424, 6.57], [8.365, 7.769, 14.533], [5.492, 5.781, 6.204], [1.964, 9.177, 6.441], [6.677, 9.92, 10.01], [6.353, 9.27, 16.31], [1.657, 3.068, 8.206], [7.347, 8.009, 8.13], [2.388, 3.204, 12.91], [6.806, 7.354, 10.607], [6.373, 9.893, 6.411], [2.686, 6.866, 12.019], [1.324, 3.909, 13.891], [10.125, 9.278, 11.215], [0.985, 2.749, 5.192], [1.237, 5.369, 5.318], [8.483, 3.374, 10.74], [6.233, 7.219, 5.938], [6.572, 4.59, 5.878], [0.334, 4.105, 5.889], [6.789, 10.018, 18.779], [8.381, 6.48, 21.086], [2.935, 7.83, 22.966], [1.172, 2.896, 24.781], [4.684, 6.716, 23.253], [6.429, 5.309, 22.767], [9.376, 5.97, 18.809], [9.375, 3.536, 19.627], [8.188, 0.089, 24.718], [6.638, 0.373, 20.621], [4.68, 2.9, 24.779], [1.178, 0.087, 24.724], [4.678, 1.465, 23.254], [5.851, 3.997, 15.124], [1.184, 6.713, 23.259], [10.004, 5.261, 20.628], [8.176, 2.899, 24.777], [10.106, 0.605, 18.942], [0.648, 3.504, 17.807], [2.211, 5.736, 18.872], [1.163, 3.901, 20.78], [9.926, 4.049, 24.354], [7.956, 9.188, 20.853], [8.157, 7.591, 19.425], [2.922, 0.052, 22.769], [9.857, 10.116, 20.769], [4.581, 0.327, 17.508], [9.094, 4.255, 17.539], [2.926, 4.048, 24.354], [2.379, 7.691, 19.632], [6.428, 2.58, 22.959], [2.376, 4.399, 17.377], [4.676, 5.34, 24.72], [1.174, 1.462, 23.252], [4.69, 8.148, 24.781], [7.11, 0.927, 17.165], [1.141, 6.514, 21.039], [6.429, 4.05, 24.348], [8.183, 8.149, 24.779], [6.434, 7.832, 22.958], [5.132, 8.914, 18.052], [1.052, 1.213, 21.138], [9.927, 5.309, 22.773], [2.972, 4.915, 20.675], [5.055, 4.298, 20.732], [9.937, 9.301, 24.35], [9.937, 7.83, 22.966], [4.535, 4.691, 17.45], [7.81, 5.687, 16.378], [2.17, 5.849, 15.992], [1.188, 8.145, 24.786], [6.768, 4.511, 18.186], [0.555, 2.435, 19.532], [2.887, 0.226, 20.596], [8.179, 1.465, 23.248], [6.437, 9.298, 24.349], [3.567, 0.395, 15.079], [1.447, 9.249, 20.597], [6.431, 0.056, 22.767], [8.175, 5.341, 24.726], [8.184, 6.716, 23.253], [4.68, 0.089, 24.722], [2.925, 2.577, 22.969], [9.932, 0.055, 22.763], [2.92, 5.304, 22.771], [2.929, 2.651, 16.461], [1.045, 8.087, 17.785], [6.498, 7.376, 18.2], [4.693, 1.079, 21.115], [1.178, 5.338, 24.731], [2.935, 9.298, 24.354], [8.336, 1.218, 21.092], [9.926, 2.583, 22.961], [6.225, 1.946, 19.062], [10.921, 8.123, 15.134], [10.362, 0.411, 11.13], [2.022, 7.664, 16.183], [2.735, 9.458, 12.471], [5.604, 6.714, 15.728], [3.812, 6.735, 20.676], [5.054, 0.644, 12.957], [4.049, 9.646, 13.769], [3.328, 3.446, 19.118], [6.013, 5.135, 16.418], [10.019, 4.568, 15.725], [3.48, 7.899, 17.535], [1.26, -0.134, 16.662], [3.952, 9.225, 19.73], [2.302, 1.1, 18.808], [5.513, 2.186, 13.919], [7.606, 5.366, 12.208], [10.187, 9.659, 17.599], [8.839, 8.099, 17.26], [3.755, 2.907, 13.73], [9.823, 8.705, 19.336], [6.914, 2.894, 12.889], [2.897, 0.887, 16.9], [8.845, 0.025, 16.642], [7.411, 7.736, 16.138], [8.179, 2.568, 17.141], [5.397, 8.654, 13.58], [5.3, 3.585, 19.1]]}, "run_times": ["melt and quench of 2 cells with the learned potential PET-MAD, 64 runs (173 atoms): 2,261 to 5,002 s each on 4 vCPUs (AMD EPYC, Intel Xeon).", "r²SCAN relaxation, 128 runs (173 atoms): 143 to 1,154 s each on 16 vCPUs (AMD EPYC, Intel Xeon).", "HSE06 single point, 4 runs (173 atoms): 465 to 1,065 s each on 16 vCPUs (AMD EPYC, Intel Xeon)."]}